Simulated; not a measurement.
{"formula": "Ba2MgGa2P4", "space_group": "C2/m", "property": "Bader charges", "method": {"name": "r²SCAN, with Bader's analysis of the density", "program": "our DFT code", "known_error": "In our tests on over 100 crystals, our DFT code's and VASP's mean charges of an element differed by 0.01 e in the median, and by about 0.3 e at most, in perchlorates, where our DFT code's match a calculation with all the electrons."}, "notes": ["Sites are numbered by element in the order of the structure's list, and are given only where an element's atoms differ by 0.05 e or more.", "A Bader charge is not an oxidation state: in a salt it's usually smaller, and in an alloy it also counts how the atoms share the space.", "Our own script averages the atoms' charges, and gives any maximum of the density on a bond between two like atoms of a non-metal or metalloid to those atoms."], "structure": {"cell": {"a": 15.57, "b": 3.944, "c": 7.37, "beta": 108.85}, "sites": [["Ba", "4i", 0.1223, 0, 0.5443], ["Mg", "2a", 0, 0, 0], ["Ga", "4i", 0.3335, 0, 0.0152], ["P", "4i", 0.214, 0, 0.1839], ["P", "4i", 0.4794, 0, 0.2307]], "relaxed_in": "r²SCAN", "starting_structure": "a calculated one from the Alexandria database"}, "values": {"mean_charges_e": {"Ba": 1.35, "Mg": 1.65, "Ga": 0.81, "P": -1.49}, "charges_of_unlike_sites_e": {"P1": -1.32, "P2": -1.66}, "mean_basin_volumes_Å3": {"Ba": 26.9, "Mg": 6.6, "Ga": 14.6, "P": 31.2}}, "ground_state": {"method": "r²SCAN", "program": "our DFT code", "energy_above_hull_meV_per_atom": 72, "magnetic_order": "none"}, "notes_on_the_results": {"notes": ["The remaining notes are on the crystal's structure and ground state.", "At its size, the gap in r²SCAN is typically 20 to 40% too narrow, by our tests, and can be under half the real one."]}, "run_times": {"this_property": ["Our DFT code, r²SCAN single point with Bader charges (9 atoms, 200 k-points): 19 s on 4 vCPUs (AMD EPYC)."]}}